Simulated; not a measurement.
{"formula": "NbSe2Br2", "space_group": "C2/m", "property": "Seebeck coefficient against doping and temperature", "of": {"carriers": "electrons"}, "method": {"name": "Boltzmann equation at a constant relaxation time, on HSE06's bands with spin–orbit coupling, as our own script fitted them to its levels and r²SCAN's", "program": "The DFT code and BoltzTraP2 26.3.1", "known_error": "In our only tests with gaps over 1 eV in r²SCAN, on three oxides and TiCoSb, whose gaps reach 2.2 eV, it fell short of all 14 measured coefficients, typically by a third."}, "notes": ["BoltzTraP2 interpolated the bands from 579 k-points that symmetry leaves distinct, and misses further points near the edges by about 1 meV.", "Each mass is that of one parabolic band with as many electrons and the same conductivity or Seebeck coefficient.", "While one sign of carrier conducts, the coefficient depends on how the relaxation time changes with energy, and not on its length. The second set of values has scattering in proportion to the density of states, which in doped crystals missed measurements by more, nearly always falling short, and sometimes had the wrong sign.", "The highest power factor is sought among the dopings of 10¹⁷ to 10²¹ per cm³ that give the coefficient the carriers' own sign, and leave the Fermi level within 0.5 eV of the gap.", "Doping only moves the Fermi level in the static crystal's bands, which is crude at 10²¹ per cm³. Phonon drag and polarons are left out, and whether the crystal can be so doped or so heated isn't calculated."], "caution": "Some of these results are doubtful; see the notes after them.", "structure": {"cell": {"a": 6.666, "b": 11.697, "c": 7.106, "beta": 111.7}, "sites": [["Nb", "4g", 0, 0.1256, 0], ["Se", "4i", 0.1447, 0, 0.3309], ["Se", "4i", 0.3488, 0, 0.1341], ["Br", "8j", 0.2216, 0.2083, 0.7681]], "relaxed_in": "r²SCAN+rVV10", "starting_structure": "a measured one from the Crystallography Open Database"}, "values": {"net_doping_per_cm3": [1e+18, 1e+19, 1e+20, 1e+21], "seebeck_coefficient_microvolt_per_K": {"300 K": [-683, -484, -287, -95], "600 K": [-736, -537, -338, -138], "900 K": [-758, -560, -361, -158]}, "seebeck_coefficient_with_scattering_by_density_of_states_microvolt_per_K": {"300 K": [-666, -468, -273, -97], "600 K": [-740, -541, -344, -152], "900 K": [-773, -575, -377, -179]}, "seebeck_coefficient_by_axis_microvolt_per_K": {"best conducting": {"300 K": [-685, -487, -289, -97], "600 K": [-737, -539, -340, -140], "900 K": [-760, -562, -363, -160]}, "second": {"300 K": [-672, -473, -275, -85], "600 K": [-723, -524, -326, -125], "900 K": [-746, -549, -350, -148]}, "third": {"300 K": [-660, -461, -264, -80], "600 K": [-720, -521, -323, -128], "900 K": [-747, -549, -351, -151]}}, "conductivity_over_relaxation_time_1e18_per_ohm_m_s": {"300 K": [0.034, 0.34, 3.4, 31], "600 K": [0.03, 0.3, 3.0, 28], "900 K": [0.028, 0.28, 2.8, 26]}, "conductivity_over_relaxation_time_by_axis_1e18_per_ohm_m_s": {"best conducting": {"300 K": [0.088, 0.88, 8.8, 83], "600 K": [0.081, 0.81, 8.0, 76], "900 K": [0.074, 0.74, 7.4, 70]}, "second": {"300 K": [0.0088, 0.088, 0.87, 7.3], "600 K": [0.0072, 0.072, 0.71, 6.3], "900 K": [0.0062, 0.062, 0.61, 5.5]}, "third": {"300 K": [0.0045, 0.045, 0.44, 3.3], "600 K": [0.0035, 0.035, 0.34, 2.9], "900 K": [0.003, 0.03, 0.29, 2.6]}}, "undoped_seebeck_coefficient_microvolt_per_K": {"900 K": -526}, "undoped_seebeck_coefficient_with_scattering_by_density_of_states_microvolt_per_K": {"900 K": -504}, "undoped_seebeck_coefficient_by_axis_microvolt_per_K": {"best conducting": {"900 K": -1056}, "second": {"900 K": 578}, "third": {"900 K": 526}}, "undoped_conductivity_over_relaxation_time_1e18_per_ohm_m_s": {"900 K": 0.00053}, "undoped_conductivity_over_relaxation_time_by_axis_1e18_per_ohm_m_s": {"best conducting": {"900 K": 0.0011}, "second": {"900 K": 0.00037}, "third": {"900 K": 0.00015}}, "undoped_carriers_of_each_sign_per_cm3": {"900 K": 1.4e+16}, "fermi_level_above_the_conduction_band_bottom_eV": {"300 K": [-0.15, -0.09, -0.03, 0.07], "600 K": [-0.34, -0.22, -0.1, 0.05], "900 K": [-0.54, -0.37, -0.18, 0.02]}, "conductivity_mass_in_electron_masses": {"300 K": [0.83, 0.83, 0.84, 0.91], "600 K": [0.93, 0.93, 0.93, 0.99], "900 K": [1.0, 1.0, 1.0, 1.1]}, "seebeck_mass_in_electron_masses": {"300 K": [4.3, 4.3, 4.2, 3.4], "600 K": [3.3, 3.3, 3.2, 2.7], "900 K": [2.6, 2.6, 2.6, 2.2]}, "highest_power_factor_over_relaxation_time_1e10_W_per_m_K2_s": {"300 K": 38, "600 K": 59, "900 K": 67}, "doping_at_that_power_factor_per_cm3": {"300 K": 4e+20, "600 K": 6e+20, "900 K": 7e+20}, "seebeck_coefficient_at_that_power_factor_microvolt_per_K": {"300 K": -173, "600 K": -182, "900 K": -190}, "gap_of_these_bands_eV": 1.73}, "ground_state": {"method": "r²SCAN+rVV10", "program": "dft", "energy_above_hull_meV_per_atom": 0, "magnetic_order": "none"}, "notes_on_the_results": {"notes": ["The bands are r²SCAN's, corrected by a fit to HSE06's own levels at 39 k-points. Near the edges the fit misses a point that is left out of it by about 2 meV, on average.", "The bands have a gap of 1.73 eV, against a gap of 1.07 eV in r²SCAN with spin–orbit coupling.", "Within 0.3 eV of their bottom, the conduction bands have minima at a point near k = (0.24, 0.51, 0.28) (2 valleys). Here k is in the reciprocal axes of the conventional cell. Valleys with a barrier of under 15 meV between them count as one.", "The undoped values hang on the gap, and the coefficient above all on the assumption that electrons and holes have the same relaxation time. At 900 K they hold only for a perfect crystal, since a real one's defects can outnumber so few carriers. At 900 K the coefficient can be tens of μV/K off, since the sums count no state over 18 kT from the Fermi level. At 300 and 600 K the gap is too wide for the sums to give them.", "The values without an axis are for grains of all orientations side by side. In so low a symmetry the axes are the conductivity's principal ones, which are found anew at each doping and temperature. It can conduct under 5% as well along the third as it does at best, so the coefficient there is of little use.", "The remaining notes are on the crystal's structure and ground state.", "At its size, the gap in r²SCAN+rVV10 is typically 20 to 40% too narrow, by our tests, and can be under half the real one."]}, "run_times": {"this_property": ["r²SCAN single point, 2 runs (10 atoms): 6 s (36 k-points) and 20 s (180 k-points) on 4 vCPUs (AMD EPYC).", "r²SCAN single point with band energies (10 atoms, 36 k-points, bands at 99 k-points): 8 s on 16 vCPUs (AMD EPYC).", "r²SCAN single point with band energies, 2 runs (10 atoms, 36 k-points): 18 s (bands at 58 k-points) and 18 s (bands at 60 k-points) on 4 vCPUs (AMD EPYC).", "r²SCAN+SOC single point with band energies, 10 runs (10 atoms, 36 k-points): from 9 s (bands at 9 k-points) to 51 s (bands at 98 k-points) on 16 vCPUs (AMD EPYC), summing to 4.3 min.", "Gaussian-process model of a hybrid's correction to the bands, 3 runs: 2 s each on 4 vCPUs (AMD EPYC), summing to 6 s.", "HSE06+SOC single point with band energies, 2 runs (10 atoms, 20 k-points, light settings): 1.8 min (bands at 12 k-points) and 2.4 min (bands at 18 k-points) on 16 vCPUs (AMD EPYC).", "BoltzTraP2, band interpolation and Boltzmann transport (10 atoms, 7 bands, 579 irreducible k-points): 5 s on 4 vCPUs (AMD EPYC).", "BoltzTraP2, band interpolation and search for valleys (10 atoms, 7 bands, 579 irreducible k-points): 4 s on 4 vCPUs (AMD EPYC).", "Together these used 2.4 vCPU-hours."]}}